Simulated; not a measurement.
{"formula": "Be2C", "space_group": "Fm-3m", "property": "the elastic constants, and the bulk, shear and Young's moduli", "method": {"name": "small strains, starting from the crystal as relaxed in PBEsol", "program": "our DFT code", "run_in": "PBEsol", "as_run": ["Our DFT code strained the relaxed crystal, in PBEsol."], "in_general": "The cell is strained slightly along each independent direction, its atoms are relaxed, and the elastic constants are read from the stresses, in the ground state's own method and magnetic order. The moduli are Hill's means for a dense polycrystal at 0 K. They say how a perfect crystal gives at first, and nothing of when it yields or breaks. Our DFT code, VASP or ABINIT gives the forces and stresses, and our own scripts fit the constants to them. Outside our DFT code they also relax the atoms, and they correct VASP's stress for its cutoff."}, "notes": ["Our DFT code strained the relaxed crystal, in PBEsol."], "values": {"bulk_modulus_in_GPa": 206, "shear_modulus_in_GPa": 237, "Young's_modulus_in_GPa": 514}, "structure": {"cell": {"a": 4.311}, "sites": [["Be", "8c", 0.25, 0.25, 0.25], ["C", "4a", 0, 0, 0]], "relaxed_in": "PBEsol", "starting_structure": "a measured one from the Crystallography Open Database"}, "notes_on_the_results": {"notes": ["Elastic constants in GPa (atoms relaxed under strains of about 1%): C₁₁ = 581, C₁₂ = 18.8, C₄₄ = 212.", "A polycrystal, by Hill's mean: bulk modulus 206 GPa, shear modulus 237 GPa, Young's modulus 514 GPa, Poisson's ratio 0.08."]}, "run_times": {"this_calculation": ["Our DFT code, PBEsol relaxation in a fixed cell for the elastic constants, 2 runs (3 atoms, 10×10×10 k-mesh, 3 steps): 1 s each on 4 vCPUs (AMD EPYC)."]}}